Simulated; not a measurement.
{"formula": "AgCrF6", "space_group": "P-1", "property": "magnetic ground state among collinear orders", "method": {"name": "r²SCAN+U+rVV10 (U = 1 eV on Cr)", "program": "dft", "known_error": "On oxides and halides with a U in our tests, it told rightly whether a magnet has a net moment or is an antiferromagnet in 158 of 184, missed measured ordered moments by 0.3 μB on average, and gave an order to 10 of 11 that really have none. Its competing phases and elements may have used any of our builds. Put on one zero, their energies agreed within 0.13 meV per atom in nine of ten, but about one magnetic run in fifty ended in another state."}, "notes": ["The moments are spins alone, and a site's is that within a sphere whose radius is about 0.4 of its atom's shortest bond.", "A label such as F2 counts that element's sites, in the structure's order.", "With a U, an order of the d orbitals can distort a crystal far more than it really does."], "caution": "Some of these results are doubtful; see the notes after them.", "values": {"magnetic_order": "ferrimagnetic", "kind_of_order_is_decided_in_this_method": true, "net_moment_μB_per_formula_unit": 1.0, "magnetisation_T": 0.12, "site_moments_μB": {"Ag": -0.57, "Cr": 1.58, "F2": -0.08, "F3": -0.07}, "list_of_orders": [{"order": "the ground state's order (spins opposed in all of the Ag–Cr pairs at 3.57 Å, all at 3.66 Å, all at 3.87 Å and none of the Ag–Ag pairs at 4.85 Å)", "energy_meV_per_magnetic_atom": 0}, {"order": "spins opposed in all of the Ag–Cr pairs at 3.57 Å, all at 3.66 Å, none at 3.87 Å and none of the Ag–Ag pairs at 4.85 Å", "energy_meV_per_magnetic_atom": 5.7}, {"order": "spins opposed in all of the Ag–Cr pairs at 3.57 Å, none at 3.66 Å, all at 3.87 Å and all of the Ag–Ag pairs at 4.85 Å", "energy_meV_per_magnetic_atom": 27}]}, "structure": {"cell": {"a": 4.845, "b": 4.949, "c": 5.361, "alpha": 113.62, "beta": 91.51, "gamma": 118.91}, "sites": [["Ag", "1a", 0, 0, 0], ["Cr", "1f", 0.5, 0, 0.5], ["F", "2i", 0.1287, 0.5904, 0.2852], ["F", "2i", 0.2751, 0.154, 0.7206], ["F", "2i", 0.4389, 0.1729, 0.2651]], "relaxed_in": "r²SCAN+U+rVV10 (U = 1 eV on Cr)", "starting_structure": "a calculated one from the Alexandria database"}, "ground_state": {"method": "r²SCAN+U+rVV10", "program": "dft", "energy_above_hull_meV_per_atom": 0}, "notes_on_the_results": {"notes": ["By their coarse meshes of k-points, the list's energies can be several meV off.", "The crystal's relaxation began in space group C2/m with 8 atoms in the primitive cell, and didn't keep that symmetry.", "Spins are opposed in all of the Ag–Cr pairs at 3.57 Å and in all at 3.66 Å.", "This is the lowest state found from 35 collinear starts. The list's distances and energies, per Ag or Cr atom, are from rougher runs with fewer k-points, on one structure close to the final one. With the two compared states relaxed and with the full k-points, this state lies 62 meV per Ag or Cr atom below parallel spins. Started afresh on this order's own structure, and relaxed, parallel spins lie 62 meV per Ag or Cr atom above it. The list leaves out further states, from +31 up.", "Parallel spins gain 183 meV per Ag or Cr atom by a distortion that changes the crystal's symmetry, to which an opposed order led, and the comparison allows for that.", "The electrons with a U may settle in several states, and this is the lowest that a search found in this cell. The orbitals with a U have less symmetry than the starting structure, and the atoms were free to follow.", "The crystal has moments on Ag, which has no U, and in our tests on such compounds the gap in r²SCAN+U+rVV10 was typically a third of HSE06's."]}}